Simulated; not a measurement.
{"material": "Ruddlesden–Popper Sr₄Ti₃O₁₀ with 1 La for Sr and 1 Na for Sr in 2 formula units, in the lowest arrangement found, stress-free", "wanted": "its permittivity, soft modes and gap, as a capacitor's dielectric", "series": ["Ruddlesden–Popper Sr₄Ti₃O₁₀ with 1 La for Sr in 2 formula units, made neutral, in the lowest arrangement found, stress-free: what makes it neutral changes", "Ruddlesden–Popper Sr₄Ti₃O₁₀ with n times 1 La for Sr and 1 Na for Sr, in the lowest arrangement found, stress-free: the share changes"], "method": "Plane-wave PAW DFT in VASP 6.6.1 (a patched build, r10 and r13), at 0 K and without spin, in a neutral periodic cell, Sr₆LaNaTi₆O₂₀. It has a cutoff of 600 eV, mostly the GW potentials, a correction for Pulay stress, and 16 k-points, moved a quarter of a step off Γ. The learned potential PET-MAD relaxed all 14 distinct arrangements of the added and missing atoms. It then searched for distortions from 228 shaken starts, and PBEsol relaxed its lowest 6 minima and went on from the lowest. The arrangements had two searches, of which the second and longer favoured symmetric ones, and replaced the first only if PBEsol put it 3 meV per formula unit lower. Each functional relaxed the atoms and the lattice itself, and went on downhill wherever a vibration at Γ was unstable, alone or with a strain, whose stiffness was taken from the learned potential. So only distortions with this cell's period were tried. Force constants are by central differences: along all 99 directions in PBEsol, and along the soft and polar ones (30 in r²SCAN+rVV10 and 28 in the LDA) in the others, with PBEsol's between the rest. Optical permittivities and Born charges are by perturbation theory, which VASP doesn't have for meta-GGAs. So each permittivity that is labelled r²SCAN+rVV10 has that functional's structure and forces, but PBEsol's optical part and Born charges on that structure. For fields of 1 MV/cm, the atoms are relaxed at fixed strain under the field's forces on their zero-field Born charges, with the symmetry that the field leaves. Gaps are on a finer mesh through Γ. A hybrid's is for the r²SCAN+rVV10 structure, as PBEsol's gap there plus the hybrid's change from it on a coarse mesh. The dielectric-dependent hybrid is PBE0 with its share of exact exchange set to 1 over PBEsol's mean optical permittivity there. In r²SCAN+rVV10 the force on an atom of Na has a numerical ripple as it crosses the real-space grid. That was measured by sliding the whole crystal rigidly, at one k-point, and taken off the force constants, though some of it remains in the structure and in the values in a field. ", "definitions": "Permittivities are relative and at fixed strain, for one domain with classical ions at 0 K, and have no part from moving walls, hopping defects or carriers. a, b and c are the conventional axes of the ideal Ruddlesden–Popper structure, as this cell deforms them. Where it shears them, values along a, b and c are along the three perpendicular directions that lie nearest to them. A mean is a third of the trace. A numerical range is for every force constant being 0.1 eV/Å² stiffer or softer, and a permittivity is given as over a value where a direction that carries a dipole is too flat to resolve. The permittivity between two fields is the change in electric displacement over the change in field, each applied to the relaxed cell. An axis's soft mode is the lowest transverse vibration that gives at least a tenth of the ions' permittivity along it, or else the one that gives most. Where several give about a tenth, a slight change in the forces can change which that is. A negative frequency is an imaginary one. A polar distortion is one that allows a polarisation which the ions on their ideal sites wouldn't, and may be only a dopant's off-centring. Shifts are from the nearest ideal sites, less the anions' mean shift. Their polarisation has no part from the electrons, and includes that of the atoms that move around a dopant or vacancy, which isn't ferroelectricity. Space groups hold within 0.012 Å, and coordinations are Hoppe's effective ones. A cell's framework is the bonds of the cations on Ti's sites, up to 1.3 times each one's mean length. The cell counts as its phase while it keeps most of the ideal framework's bonds, gains few others, and keeps roughly its shape, so it may be tilted, distorted, or rebuilt around a dopant.", "known_errors": ["Against measurements, where the first method is judged by marks that were set beforehand. In these checks alone, a cell with any polar distortion counts as having a 1/ε of 0, since none of the measured crystals is ferroelectric.", "1/ε of titanates and KTaO₃ at room temperature, in r²SCAN+rVV10, PBEsol and the LDA: 5 values are off by a mean 46%, 61% and 32%, or with signs −43%, −61% and −12% (mark 20%). That misses. Scored again afterwards, with each polar cell's own permittivity: 5 values are off by a mean 36%, 42% and 32%, or with signs −33%, −41% and −12%.", "1/ε of rutile, titanates and BaZrO₃ under 50 K, in r²SCAN+rVV10, PBEsol and the LDA: 6 values are off by a mean 32%, 49% and 31%, or with signs −27%, −49% and −2.7% (mark 20%). That misses.", "1/ε between undoped oxides or their axes, in r²SCAN+rVV10, PBEsol and the LDA: 20 changes are off by 23%, 24% and 26% of their mean size (mark 50%); the sign is right in 20, 20 and 20 of 20 (mark 80%). That passes. Scored again afterwards, with each polar cell's own permittivity: 20 changes are off by 24%, 26% and 26% of their mean size; the sign is right in 20, 19 and 20 of 20.", "1/ε with doping or alloying, in rutile, perovskites and MgO, where Al in rutile has only a sign, in r²SCAN+rVV10, PBEsol and the LDA: 7 changes are off by 132%, 122% and 136% of their mean size (mark 50%); the sign is right in 8, 5 and 7 of 10 (mark 80%). That misses. Scored again afterwards, with each polar cell's own permittivity: 7 changes are off by 62%, 72% and 63% of their mean size; the sign is right in 8, 6 and 7 of 10.", "Whether a crystal, alloy or strained film is ferroelectric when cold, in r²SCAN+rVV10, PBEsol and the LDA: it's right in 17, 15 and 17 of 19 (mark 80%). That passes.", "SrTiO₃'s permittivity between ±1 MV/cm at room temperature, from a fit that is probably extrapolated, and which of two directions in rutile a field lowers more, in r²SCAN+rVV10, PBEsol and the LDA: 1 value is off by 39%, 54% and 17%, or with signs 39%, 54% and 17% (mark 30%); the sign is right in 1, 1 and 1 of 1 (mark 100%). That misses.", "Undoped oxides' soft modes at room temperature, in r²SCAN+rVV10, PBEsol and the LDA: 11 values are off by a mean 17%, 27% and 15%, or with signs −14%, −27% and −9% (mark 15%). That misses.", "Undoped oxides' lattice constants at room temperature, in r²SCAN+rVV10, PBEsol and the LDA: 12 values are off by a mean 0.2%, 0.3% and 1.2%, or with signs −0.2%, −0.3% and −1.2% (mark 0.5%). That passes.", "Undoped oxides' optical permittivity, which for the first method is PBEsol's on its structure, in r²SCAN+rVV10, PBEsol and the LDA: 7 values are off by a mean 15%, 16% and 15%, or with signs 15%, 16% and 15% (mark 10%). That misses.", "Undoped oxides' gaps, mostly optical ones, in HSE06, the dielectric-dependent hybrid, r²SCAN+rVV10, PBEsol and the LDA: 18 values are off by a mean 8%, 6%, 29%, 42% and 40%, or with signs −2.6%, 3.0%, −29%, −42% and −40% (mark 10%); 11 changes are off by 38%, 20%, 38%, 48% and 43% of their mean size (mark 50%); the sign is right in 10, 11, 10, 9 and 10 of 11 (mark 80%). That passes.", "A ferroelectric cell's permittivity is that of one frozen domain. So a dopant or strain that makes it more polar can lower it here, and yet raise it at room temperature, by bringing the Curie point nearer. No such permittivity has a check against measurements.", "A finer k-mesh moved a soft mode's force constant by up to 0.1 eV/Å² in rutile, anatase and SrTiO₃, which is about 3% of a permittivity of 100, and 30% of one of 1,000. Equivalent axes can differ by as much. Four cases were repeated whole on finer meshes, which moved their gaps by under 1%.", "In the first 63 repeats in Quantum ESPRESSO, with other potentials, PBEsol's 1/ε differed by a median 3%. Soft crystals differed more: KTaO₃'s permittivity was about 330 here and 2,500 there, and BaO's 109 and 75.", "A doped cell is one arrangement, and not an average over them. So the arrangement, and the cell's shape, can decide the sign of a change, and of a trend with the share.", "The learned potential slightly favours polar forms. Of the first 135 cells that were searched again from another seed, two ended lower, by 1 and 4 meV per formula unit. "], "doubts": ["Some of these results are doubtful; see the notes after them."], "static_permittivity_along_a_b_c": {"r²SCAN+rVV10": [166, 136, 26.8], "PBEsol": [139, 157, 27.8], "LDA": [128, 110, 26.0]}, "mean_static_permittivity": {"r²SCAN+rVV10": 110, "PBEsol": 108, "LDA": 88.1}, "principal_static_permittivities": {"r²SCAN+rVV10": [26.8, 136, 166], "PBEsol": [27.8, 135, 160], "LDA": [26.0, 108, 130]}, "optical_permittivity_along_a_b_c": {"PBEsol on the r²SCAN+rVV10 structure": [5.68, 5.66, 5.28], "PBEsol": [5.65, 5.64, 5.27], "LDA": [5.7, 5.67, 5.31]}, "along b (the most polarisable axis in PBEsol)": {"static_permittivity's_numerical_range": {"r²SCAN+rVV10": [125, 155], "PBEsol": [145, 172], "LDA": [104, 119]}, "permittivity_between_fields_of_±1_MV_per_cm": {"r²SCAN+rVV10": 123, "PBEsol": 127, "LDA": 102}, "polarisation_gained_in_each_field_uC_per_cm2": {"r²SCAN+rVV10": [10.23, 11.31], "PBEsol": [10.99, 11.38], "LDA": [8.87, 9.0]}, "energy_stored_in_each_field_J_per_cm3": {"r²SCAN+rVV10": [4.66, 4.88], "PBEsol": [5.0, 5.17], "LDA": [4.26, 4.34]}}, "soft_mode_along_a_b_c_per_cm": {"r²SCAN+rVV10": [79, 62, 149], "PBEsol": [112, 96, 339], "LDA": [108, 111, 351]}, "its_share_of_the_ions'_permittivity": {"r²SCAN+rVV10": [0.13, 0.15, 0.13], "PBEsol": [0.27, 0.22, 0.41], "LDA": [0.16, 0.15, 0.38]}, "the_cell's_lowest_and_highest_optical_vibration_per_cm": {"PBEsol": [58, 818]}, "gap_eV": {"r²SCAN+rVV10": 2.39, "PBEsol": 1.99, "LDA": 1.98, "HSE06": 3.53, "dielectric-dependent hybrid": 3.61}, "dielectric-dependent_hybrid's_share_of_exact_exchange": 0.18, "space_group": {"r²SCAN+rVV10": "P1, with a polar distortion", "PBEsol": "P1, with a polar distortion", "LDA": "P1, with a polar distortion"}, "a_b_c_A": {"r²SCAN+rVV10": [3.874, 3.875, 28.146], "PBEsol": [3.872, 3.869, 28.059], "LDA": [3.833, 3.833, 27.807]}, "angles_deg": {"r²SCAN+rVV10": [90.0, 89.9, 90.0], "PBEsol": [90.0, 89.9, 90.0], "LDA": [90.0, 89.9, 90.0]}, "volume_per_formula_unit_A3": {"r²SCAN+rVV10": 211.25, "PBEsol": 210.22, "LDA": 204.28}, "mean_polar_shift_of_Ti_along_a_b_c_A": {"r²SCAN+rVV10": [-0.014, 0.002, -0.027], "PBEsol": [-0.024, 0.003, -0.028], "LDA": [-0.012, 0.003, -0.027]}, "polarisation_of_the_ions'_shifts_by_formal_charges_uC_per_cm2": {"r²SCAN+rVV10": 3.8, "PBEsol": 5.1, "LDA": 4.1}, "mean_angle_at_the_anions_that_join_octahedra_deg": {"r²SCAN+rVV10": 170.4, "PBEsol": 169.2, "LDA": 169.1}, "what_explains_them_in_r²SCAN+rVV10": {"by_element": {"Na": {"mean_bond_A": 2.669, "shortest_bond_A": 2.459, "coordination": 8.4, "largest_shift_A": 0.07, "mean_PBEsol_born_charge_along_a_b_c_e": [1.13, 1.11, 1.42]}, "Sr": {"mean_bond_A": 2.689, "shortest_bond_A": 2.442, "coordination": 9.9, "largest_shift_A": 0.08, "mean_PBEsol_born_charge_along_a_b_c_e": [2.44, 2.47, 2.72]}, "La": {"mean_bond_A": 2.665, "shortest_bond_A": 2.527, "coordination": 10.8, "largest_shift_A": 0.07, "mean_PBEsol_born_charge_along_a_b_c_e": [4.31, 4.07, 3.73]}, "Ti": {"mean_bond_A": 1.945, "shortest_bond_A": 1.837, "coordination": 5.9, "largest_shift_A": 0.16, "mean_PBEsol_born_charge_along_a_b_c_e": [6.87, 6.85, 5.68]}, "O": {"largest_shift_A": 0.32, "mean_PBEsol_born_charge_along_a_b_c_e": [-3.07, -3.06, -2.78]}}, "framework's_bonds": {"ideal": 36, "lost": 0, "new": 0}, "valence_edge": {"over_the_mean_potential_at_the_oxygen_cores_eV": 122.07, "elements'_shares": {"O": 0.97}}, "conduction_edge": {"over_the_mean_potential_at_the_oxygen_cores_eV": 124.46, "elements'_shares": {"Ti": 0.95}}}, "changes": {"from": "Ruddlesden–Popper Sr₄Ti₃O₁₀, stress-free", "1000 over the mean static permittivity": {"r²SCAN+rVV10": 3.7, "PBEsol": 7.3, "LDA": 4.7, "methods_agree_on_the_sign": "yes"}, "the permittivity between fields of ±1 MV/cm along the most polarisable axis": {"r²SCAN+rVV10": -24.0, "PBEsol": -45.0, "LDA": -33.0, "methods_agree_on_the_sign": "yes"}, "the gap, in eV": {"r²SCAN+rVV10": 0.12, "PBEsol": 0.12, "LDA": 0.1, "HSE06": 0.13, "dielectric-dependent hybrid": 0.16, "methods_agree_on_the_sign": "yes"}}, "r²SCAN+rVV10_structure": {"cell_A": [[3.873, 3.875, 0.003], [3.874, -3.876, 0.002], [-1.945, -1.94, -14.075]], "fractional_positions": {"Na": "0.1970 0.4944 0.4070", "Sr": "0.0696 0.4981 0.1435; 0.7031 0.0001 0.4073; 0.2959 0.0000 0.5919; 0.4314 0.0011 0.8591; 0.7971 0.5009 0.5918; 0.9308 0.5000 0.8594", "La": "0.5664 0.9937 0.1414", "Ti": "0.3588 0.5007 0.7153; 0.1423 0.9988 0.2876; 0.8602 0.0006 0.7193; 0.9993 0.9967 0.0005; 0.6421 0.4983 0.2870; 0.4969 0.4981 0.9989", "O": "0.1154 0.2457 0.7207; 0.1077 0.7462 0.7244; 0.2900 0.5064 0.5817; 0.4357 0.4926 0.8626; 0.4045 0.2307 0.2716; 0.6155 0.2554 0.7197; 0.2052 0.0130 0.4181; 0.7913 0.9949 0.5808; 0.0798 0.9898 0.1374; 0.9271 0.0091 0.8616; 0.2193 0.2841 0.0024; 0.3798 0.7401 0.2801; 0.6076 0.7557 0.7230; 0.2890 0.7905 0.9984; 0.8685 0.7686 0.2742; 0.8913 0.2560 0.2702; 0.7172 0.4918 0.4178; 0.5632 0.5175 0.1375; 0.7847 0.7185 0.9999; 0.7162 0.2121 0.0078"}}, "notes_on_the_results": {"doubts": ["In r²SCAN+rVV10, PBEsol and the LDA the cell is polar, so its permittivity may be a frozen ferroelectric's, and far from that at room temperature."]}, "run_times": ["a search with the learned potential PET-MAD (34 atoms): 303 s on 16 vCPUs (AMD EPYC).", "a search with the learned potential PET-MAD (34 atoms): 269 s on 32 vCPUs (Intel Xeon).", "PBEsol relaxation in VASP, 7 runs (34 atoms): 353 to 803 s each on 32 vCPUs (AMD EPYC, Intel Xeon).", "PBEsol forces on displaced atoms in VASP, 17 runs (34 atoms): 1,064 to 2,191 s each on 32 vCPUs (AMD EPYC, Intel Xeon).", "r²SCAN+rVV10 relaxation in VASP, 2 runs (34 atoms): 1,414 to 1,925 s each on 32 vCPUs (AMD EPYC).", "PBEsol permittivity and Born charges by perturbation theory in VASP, 2 runs (34 atoms): 2,064 to 3,497 s each on 32 vCPUs (AMD EPYC, Intel Xeon).", "r²SCAN+rVV10 forces on displaced atoms in VASP, 18 runs (34 atoms): 615 to 5,401 s each on 32 vCPUs (AMD EPYC, Intel Xeon).", "r²SCAN+rVV10 forces on a crystal that slides across the grid in VASP, 4 runs (34 atoms): 301 to 1,952 s each on 16 vCPUs (AMD EPYC, Intel Xeon).", "r²SCAN+rVV10 relaxation under constant forces in VASP, 7 runs (34 atoms): 1,271 to 2,642 s each on 32 vCPUs (AMD EPYC, Intel Xeon).", "r²SCAN+rVV10 levels on a fine mesh in VASP (34 atoms): 372 s on 32 vCPUs (AMD EPYC).", "PBEsol relaxation under constant forces in VASP, 2 runs (34 atoms): 600 to 1,067 s each on 32 vCPUs (AMD EPYC).", "PBEsol levels on a fine mesh in VASP, 2 runs (34 atoms): 256 to 339 s each on 32 vCPUs (AMD EPYC).", "LDA relaxation in VASP (34 atoms): 791 s on 32 vCPUs (AMD EPYC).", "LDA forces on displaced atoms in VASP, 6 runs (34 atoms): 490 to 1,989 s each on 32 vCPUs (AMD EPYC, Intel Xeon).", "LDA permittivity and Born charges by perturbation theory in VASP (34 atoms): 3,221 s on 32 vCPUs (AMD EPYC).", "LDA relaxation under constant forces in VASP, 2 runs (34 atoms): 730 to 793 s each on 32 vCPUs (AMD EPYC).", "LDA levels on a fine mesh in VASP (34 atoms): 223 s on 32 vCPUs (AMD EPYC).", "HSE06 single point in VASP (34 atoms): 1,503 s on 32 vCPUs (AMD EPYC).", "dielectric-dependent hybrid single point in VASP (34 atoms): 1,192 s on 32 vCPUs (Intel Xeon)."]}